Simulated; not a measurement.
{"formula": "PtSnSe", "space_group": "P2_13", "property": "refractive index and optical absorption", "method": {"name": "r²SCAN by independent particles, moved to HSE06's gap, without excitons, local fields, phonons or spin–orbit coupling", "program": "dft", "known_error": "In our tests on 54 crystals with direct gaps over 1.2 eV, it missed the refractive index measured below the gap by 3% on average, while Abbe numbers were about a quarter too high, and absorption near the edge was often only half the measured."}, "notes": ["If p, d or f levels of Pt form a band edge, spin–orbit coupling mixes them, which can brighten a weak or forbidden transition, though not one that parity forbids.", "The onsets share the error of HSE06's gap. In our tests on nine compounds of Pd, Pt or Ir without moments, none an oxide, fluoride or chloride, HSE06 missed the measured gap by 0.3 eV on average, either way.", "Coordinates of k are in the reciprocal axes of the conventional cell."], "caution": "Some of these results are doubtful; see the notes after them.", "values": {"refractive_index_at_long_wavelengths": 4.5, "electronic_permittivity": 20.3, "refractive_index_at_589_nm": 4.71, "abbe_number": null, "onset_of_direct_absorption_at_1_per_μm_eV": 1.1, "onset_above_band_gap_eV": 0.33, "onset_of_direct_absorption_at_10_per_μm_eV": 1.39, "direct_absorption_at_589_nm_per_μm": 50, "efficiency_of_an_ideal_solar_cell_0.5_μm_thick_by_direct_absorption_percent": 19.8}, "structure": {"cell": {"a": 6.319}, "sites": [["Pt", "4a", 0.003, 0.003, 0.003], ["Sn", "4a", 0.378, 0.378, 0.378], ["Se", "4a", 0.6221, 0.6221, 0.6221]], "relaxed_in": "r²SCAN", "starting_structure": "a calculated one from the Materials Project"}, "ground_state": {"method": "r²SCAN", "program": "dft", "energy_above_hull_meV_per_atom": 7, "magnetic_order": "none"}, "notes_on_the_results": {"notes": ["Every transition is moved up by 0.18 eV, which makes the least direct gap 1.10 eV, as in HSE06. The band gap in HSE06 is 0.77 eV, and without phonons nothing is absorbed between the two.", "The transition across r²SCAN's least direct gap, at a point near k = (0.2, 0, 0), is weak: its Kane energy 2|p|²/m is 0.39 eV, as a mean over polarisations. The first transition at that point whose mean Kane energy is 1 eV or more lies 0.65 eV higher.", "Up to 8 eV, the mean ε₂, smoothed by 0.1 eV, has a peak of 23 at 3.1 eV.", "Light of 589 nm lies above the direct gap, so the index there is the real part of a complex one, which we haven't tested and which can change fast with the wavelength. The index doesn't rise from 656 nm to 486, where it is 5.61 and 4.30, so it has no Abbe number.", "Sunlight (AM1.5G) offers 56.1 mA/cm² above the band gap of 0.77 eV, of which a film 500 nm thick on a mirror, with no reflection at its front, absorbs 44.2 by direct transitions. With only the radiative loss of a perfect absorber with that gap, a film's efficiency would be 19.8%.", "The remaining notes are on the crystal's structure and ground state.", "The crystal lies 7 meV per atom above another structure of this formula, one built by analogy with a form of PtGeSe, in space group Pca2_1.", "At its size, the gap in r²SCAN is typically 20 to 40% too narrow, by our tests, and can be under half the real one."]}, "run_times": {"this_property": ["HSE06 single point with band energies (12 atoms, 54 k-points, bands at 6 k-points): 50 s on 16 vCPUs (AMD EPYC).", "HSE06 single point (12 atoms, 54 k-points): 18 s on 16 vCPUs (AMD EPYC).", "r²SCAN single point with independent-particle optics (12 atoms, 128 k-points, 165 bands, k·p interpolation between the k-points): 57 s on 4 vCPUs (AMD EPYC).", "r²SCAN single point with independent-particle optics (12 atoms, 128 k-points, 1 k-point for the optics, 38 empty bands): 26 s on 4 vCPUs (AMD EPYC).", "Together these used 24 vCPU-minutes."]}}